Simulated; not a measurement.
{"formula": "SrCa2CdF8", "space_group": "Pmmm", "property": "band gap", "method": {"name": "HSE06, without phonons or spin–orbit coupling, but for the values that name the coupling", "program": "dft"}, "notes": ["Coordinates of k are in the reciprocal axes of the conventional cell."], "structure": {"cell": {"a": 3.911, "b": 5.527, "c": 7.769}, "sites": [["Sr", "1a", 0, 0, 0], ["Ca", "2t", 0.5, 0.5, 0.2571], ["Cd", "1c", 0, 0, 0.5], ["F", "2o", 0.5, 0.265, 0], ["F", "2p", 0.5, 0.2462, 0.5], ["F", "4u", 0, 0.256, 0.2614]], "relaxed_in": "r²SCAN", "starting_structure": "a calculated one from the Alexandria database"}, "values": {"band_gap_eV": 7.31, "gap_type": "indirect", "valence_top_at": "zone-boundary point k = (0.5, 0.5, 0)", "conduction_bottom_at": "Γ", "least_direct_gap_eV": 7.36, "least_direct_gap_at": "Γ", "band_gap_with_spin_orbit_eV": 7.3}, "ground_state": {"method": "r²SCAN", "program": "dft", "energy_above_hull_meV_per_atom": 13, "band_gap_eV": 5.89, "magnetic_order": "none"}, "notes_on_the_results": {"notes": ["The gap with spin–orbit coupling is HSE06's, less the 0.01 eV that the coupling takes from the gap in r²SCAN on this structure."], "on_the_method": {"known_error": "In our tests on 19 halides to which it gave over 6 eV, HSE06 was 2 eV narrower than the measured gap on average."}}, "run_times": {"this_property": ["HSE06 single point (12 atoms, 32 k-points): 22 s on 16 vCPUs (Intel Xeon).", "r²SCAN+SOC single point with band energies (12 atoms, 48 k-points, with a search for the band edges over many further k-points): 9 s on 16 vCPUs (Intel Xeon).", "Together these used 8.3 vCPU-minutes.", "Of these, the runs added for a study of the band edges with spin–orbit coupling (methods run: r²SCAN+SOC) used 2.4 vCPU-minutes.", "A calculation may also rest on runs that weren't added for it."]}}